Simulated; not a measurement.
{"formula": "SrScGa4", "space_group": "P6/mmm", "property": "optical response and colour of a metal", "method": {"name": "r²SCAN", "program": "dft", "known_error": "In our tests on 21 metals, its reflectance near 633 nm missed the measured one by 4 percentage points in the median, but by 19 to 28 in copper, TiN and AuAl₂, and in an earlier test by 38 in VN."}, "notes": ["The spectrum is that of independent particles, without local fields or spin–orbit coupling. The free electrons' damping isn't calculated, but taken as 0.1 eV. The transitions between bands are smeared by 0.1 eV, and their lifetimes, which would smooth peaks and dips, are left out.", "A reflectance is a flat surface's at normal incidence, and the colour is that of its mirror reflection in daylight. They and ε are means over polarisations. The film is free-standing and has that mean ε, and the sunlight is AM1.5G. The sphere is far smaller than the wavelength, and a value for a range is a mean over photon energy. The dip is the lowest clear local minimum from 390 to 750 nm, and its place is only rough.", "The lowest plasmon is taken as the first energy at which ε₁ rises through zero with an ε₂ under 2, or under 5 if that zero is sharp. The strongest peak of energy loss can lie far higher. Over 8 eV ε₁ often grazes zero, so the plasmon can be many eV wide, and another zero could have counted. Its energy hasn't been tested against measurement."], "values": {"unscreened_plasma_energy_of_free_electrons_eV": 3.48, "least_unscreened_plasma_energy_over_polarisations_eV": 1.46, "polarisation_of_plasmon_and_onset": "across c", "lowest_plasmon_eV": 13.09, "interband_onset_eV": null, "reflectance_percent": {"450 nm": 41, "550 nm": 45, "633 nm": 46, "650 nm": 46}, "permittivity_at_633_nm": {"ε1": -0.78, "ε2": 19}, "dip_in_reflectance": {"wavelength_nm": 420, "reflectance_percent": 41}, "interband_ε2": {"0.5 eV": 17, "0.75 eV": 31, "1 eV": 22, "1.25 eV": 15, "1.5 eV": 20, "2 eV": 18, "3 eV": 13, "5 eV": 7.9}, "plasmonic_quality_−ε1/ε2_at_633_nm": 0.04, "colour_CIELAB": {"L*": 73, "a*": 0, "b*": 4, "C*": 4}, "sunlight_absorbed_by_an_opaque_piece_percent": 50, "daylight_through_a_10_nm_film_percent": 35, "width_of_hyperbolic_range_eV": 0.24, "absorption_of_a_small_sphere_in_water_um2_per_um3": {"400 to 700 nm": 14, "700 to 1350 nm": 7.3}, "mean_interband_ε2_from_800_to_2500_nm": 21}, "structure": {"cell": {"a": 4.192, "c": 8.619}, "sites": [["Sr", "1a", 0, 0, 0], ["Sc", "1b", 0, 0, 0.5], ["Ga", "4h", "1/3", "2/3", 0.2865]], "relaxed_in": "r²SCAN", "starting_structure": "a calculated one from the Alexandria database"}, "ground_state": {"method": "r²SCAN", "program": "dft", "energy_above_hull_meV_per_atom": 27, "magnetic_order": "none"}, "notes_on_the_results": {"notes": ["The free electrons' plasma energy is 3.48 eV (4.1 across c and 1.5 along c). The plasmon is given for light polarised across c, where the crystal conducts best. That polarisation's ε₁ first rises through zero at 0.99 eV, but with an ε₂ of 12 that is too damped to count as a plasmon. The lowest zero that is sharp, or has little loss, is the plasmon at 13.09 eV.", "Up to 8 eV, the mean ε₂ of the transitions between bands has local peaks of 34 at 0.8 eV, 22 at 1.7 eV and 16 at 3.8 eV. For light polarised across c, the ε₂ of the transitions between bands is already over 1 at 0.3 eV, the lowest energy that is looked at, so no onset is given. A clear window, in which it stays under 1 just above the plasmon, is looked for only where the plasmon lies under 5 eV.", "At 633 nm, by axis, ε is −3.1 + 27i across c and 3.8 + 3.2i along c. Depending on the polarisation, it reflects 61% across c and 17% along c, a contrast of 43 points by the unrounded values.", "Between 0.5 and 5 eV, a small sphere of it in water absorbs with its most prominent peak at 1.72 eV, where its cross-section for each volume is 12 μm² per μm³ and ε is −0.61 + 5.3i for the polarisation that absorbs most. By 5 eV that cross-section has risen further, to 62. The sphere's plasmon needs ε₁ near −3.5 and a small ε₂.", "From 0.3 eV, the lowest energy that is looked at, to 0.54 eV the crystal is hyperbolic: ε₁ is negative for one polarisation and positive for another, and in both larger in size than ε₂. The loss matters least at 0.30 eV, where ε is −125 + 85i across c and 15 + 7.3i along c. Its upper end is set by the negative ε₁, and just beyond it ε is −32 + 33i across c."]}, "run_times": {"this_property": ["r²SCAN single point with independent-particle optics (6 atoms, 605 k-points, 86 bands, k·p interpolation between the k-points): 83 s on 4 vCPUs (Intel Xeon)."]}}